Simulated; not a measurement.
{"formula": "Na2CuH3", "space_group": "Cmce", "property": "point defect", "of": {"defect": "interstitial Cu"}, "method": {"name": "HSE06 supercell at one k-point, with the atoms held where r²SCAN left them after a search in PBEsol, and corrected for its size", "program": "VASP 6.6.1, with our DFT code for the band gap and the permittivities, and pydefect 0.10.1 for the correction"}, "notes": ["Charges from +3 to −1 were calculated, in a supercell of 96 atoms whose images lie 10.1 Å apart. There, at one mean-value k-point, away from Γ, VASP relaxed ten defect structures with PBEsol, and then, with r²SCAN, the best at each charge that the defect held. A relaxation stops, often at its first step in the second functional, once it is predicted to gain under 4 meV more in the first or 8 meV in the second, and that gain is counted. One that runs out of steps may have up to 50 meV left. The size correction (after Kumagai and Oba) uses a static permittivity of 9.9 to 12.4 by axis.", "Where Cu has a partly filled d or f shell, its levels are less sure, since its structures and spins come from semilocal functionals, and a hybrid too can misplace such a shell.", "Only its likeliest places were calculated, so a lower one may have been missed. Only the nearest neighbours are listed, so longer bonds may be left out.", "The remaining notes are on the crystal's structure and ground state.", "The gap in r²SCAN is typically 20 to 30% too narrow, by our tests."], "caution": "Some of these results are doubtful; see the notes after them.", "structure": {"cell": {"a": 5.058, "b": 9.865, "c": 11.423}, "sites": [["Na", "8f", 0, 0.0472, 0.1527], ["Na", "8f", 0, 0.1508, 0.5708], ["Cu", "8f", 0, 0.2462, 0.3298], ["H", "8e", 0.25, 0.303, 0.25], ["H", "8f", 0, 0.0868, 0.366], ["H", "8f", 0, 0.1553, 0.9456]], "relaxed_in": "r²SCAN", "starting_structure": "a guess, made by putting other elements into another crystal's structure, and relaxing or resizing it with learned potentials"}, "values": {"host_band_gap_eV": 3.65, "stable_charges": [1, -1], "transition_levels": [{"charges": "+1/-1", "above_valence_band_eV": 2.81, "below_conduction_band_eV": 0.84}]}, "ground_state": {"method": "r²SCAN", "program": "our DFT code", "energy_above_hull_meV_per_atom": 0, "magnetic_order": "none"}, "notes_on_the_results": {"notes": ["VASP then ran HSE06 on three of the defect's structures and on the perfect cell, with the atoms held. Those are the states that were stable in r²SCAN or might become so, with any other spin that lay lowest in PBEsol but that neither of the two could hold, and the hybrid hasn't tested any other charge. The valence-band top is the perfect cell's highest level, moved by r²SCAN's step from its k-point to the true top, and the gap of 3.6 eV is HSE06's by our DFT code.", "As the Fermi level rises through the gap, the defect's charge goes from +1 to −1. (+1/−1) lies 2.81 eV above the valence-band top and 0.84 eV below the conduction-band bottom. It takes more than one electron at once (negative U), and there the charge 0 lies 0.60 eV higher.", "Counting from the valence-band top, the study from r²SCAN's energies, in the same gap, has (+1/−1) at 2.66 eV.", "At a charge of +1, it has 4 H at 1.70 to 1.74 Å, and 4 H atoms have moved 0.6 to 0.8 Å towards it. At a charge of −1, it has 3 H at 1.51 to 1.70 Å, and 2 H atoms have moved 1.5 to 1.6 Å off their sites.", "HSE06 often makes so wide a gap too narrow, by a few tenths of an eV or, in the widest, by over 2 eV, so levels may lie further from one edge or both than is given, and one just inside the true gap may be missed.", "The remaining notes are on the crystal's structure and ground state.", "Learned potentials relaxed some other structures of this formula and put them higher, and DFT didn't calculate them, so one may still be lower."], "on_the_method": {"known_error": "This sort of defect wasn't checked systematically, but donors' levels deeper than 0.1 eV were 0.3 eV from measured ones on average, and anion vacancies' 0.5 eV."}}, "run_times": {"this_property": ["Our DFT code, r²SCAN single point (24 atoms, 30 k-points): 9 s on 4 vCPUs (Intel Xeon).", "Our DFT code, HSE06 single point with band energies (24 atoms, 30 k-points, bands at 2 k-points): 54 s on 16 vCPUs (AMD EPYC).", "Our DFT code, r²SCAN single point with band energies (24 atoms, 108 k-points, bands at 4 k-points): 18 s on 4 vCPUs (Intel Xeon).", "Our DFT code, r²SCAN DFPT Γ-point phonons, permittivity and Born charges with their ground state (24 atoms, 81 k-points, further k-points of its own for the field's response): 84 s on 16 vCPUs (Intel Xeon).", "pydefect, finite-size charge corrections, 12 runs: 2 to 3 s each on 4 vCPUs (AMD EPYC), summing to 26 s.", "Its runs, timed or not, include those on the perfect crystal, and the semilocal search for the defect's structures."]}}